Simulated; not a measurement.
{"material": "amorphous Ge₁₁Se₆₆Te₂₃", "nominal_atomic_percent": {"Ge": 11.0, "Se": 66.0, "Te": 23.0}, "how_its_cells_were_made": "A learned potential (a NEP) cooled 6 melts of about 100 atoms (starting temperature 1200 K) at 0.7 K/ps, under 0.3 GPa, and another, PET-MAD, annealed them. VASP, in r²SCAN+rVV10 without spin, then relaxed each glass's atoms and volume at 0 K. The melts were cooled under a load, which was chosen to bring six trial glasses near their measured densities. So fast a quench leaves more disorder than a real glass has, and the composition may really crystallise or unmix.", "cell": "Number 4 of 6. One cell's values scatter about the glass's.", "atoms_in_the_cell": {"Ge": 11, "Se": 66, "Te": 23}, "structure": {"method": "A learned potential's quench, last relaxed in r²SCAN+rVV10 by our DFT code.", "cubic_cell_side_angstrom": 14.688, "positions_angstrom": {"Ge": [[5.52, 14.12, 8.45], [4.32, 1.0, 0.08], [0.34, 1.81, 7.8], [11.19, 14.32, 13.19], [8.47, 12.4, 12.99], [3.68, 1.65, 9.56], [3.85, 3.2, 12.75], [4.97, 5.59, 4.69], [6.58, 5.94, 7.24], [9.08, 7.06, 13.55], [4.22, 4.41, 1.4]], "Se": [[9.86, 11.95, 11.15], [9.01, 1.94, 3.35], [3.8, 9.46, 5.1], [6.54, 7.31, 5.25], [6.22, 12.07, 12.37], [10.44, 7.81, 7.63], [8.9, 2.71, 10.57], [10.71, 0.47, 4.06], [6.22, 3.69, 4.06], [10.33, 6.54, 4.49], [1.56, 0.58, 9.41], [13.48, 6.99, 9.77], [1.44, 11.25, 11.98], [12.65, 11.34, 6.24], [8.61, 12.19, 4.8], [5.91, 2.29, 13.51], [14.52, 10.39, 10.49], [10.06, 7.52, 0.98], [1.39, 7.62, 12.07], [0.31, 5.44, 1.55], [11.68, 11.96, 12.86], [14.15, 3.17, 13.15], [11.34, 9.37, 9.17], [10.64, 5.58, 12.44], [11.97, 0.5, 11.11], [5.22, 8.63, 14.58], [0.72, 5.97, 6.73], [3.4, 5.19, 13.96], [6.64, 6.9, 9.41], [13.45, 0.22, 6.9], [0.24, 5.8, 11.17], [8.71, 9.16, 6.86], [7.32, 11.07, 1.67], [3.71, 3.84, 10.47], [14.41, 8.07, 6.57], [8.98, 8.89, 12.16], [4.42, 9.15, 11.25], [4.34, 5.05, 6.95], [3.41, 11.26, 10.77], [7.69, 13.23, 8.76], [2.57, 1.22, 13.12], [8.84, 0.01, 13.46], [13.67, 3.35, 8.99], [3.32, 6.0, 3.03], [11.09, 2.61, 11.54], [7.27, 5.5, 13.7], [12.62, 6.08, 4.17], [5.98, 14.26, 4.35], [0.4, 12.77, 1.35], [8.39, 4.43, 7.09], [14.66, 8.49, 13.79], [12.18, 2.74, 5.59], [0.66, 3.9, 3.49], [1.92, 14.53, 4.06], [9.24, 11.11, 0.27], [4.06, 13.05, 6.88], [6.61, 8.85, 1.75], [1.75, 2.84, 6.29], [13.37, 12.33, 9.87], [11.91, 0.74, 0.44], [5.35, 1.75, 7.78], [5.02, 13.59, 0.64], [13.93, 8.05, 4.22], [3.41, 2.23, 1.93], [6.59, 4.59, 1.89], [4.74, 14.56, 10.69]], "Te": [[6.72, 11.18, 9.99], [7.17, 0.36, 2.23], [13.31, 11.23, 0.52], [14.52, 12.65, 7.57], [9.36, 4.96, 9.4], [13.04, 4.84, 6.96], [1.45, 10.57, 4.69], [1.44, 8.52, 1.17], [4.45, 10.35, 7.39], [11.56, 8.08, 11.38], [3.04, 12.42, 3.3], [9.21, 3.87, 14.14], [3.36, 10.33, 0.41], [10.04, 10.06, 4.74], [13.57, 2.21, 3.34], [13.08, 4.71, 0.17], [13.67, 12.47, 4.05], [11.37, 11.96, 2.42], [3.94, 1.07, 5.23], [9.86, 5.23, 2.15], [4.13, 7.66, 9.14], [14.39, 0.99, 14.59], [9.72, 14.02, 6.14]]}}, "density": {"method": "The volume that VASP's r²SCAN+rVV10 gave after the learned potential's quench.", "known_error": "It was about 4% under the measured density in 32 chalcogenide glasses and films.", "g_per_cm3": 4.69}, "thermal_conductivity": {"method": "Calculated by the harmonic theory of Allen and Feldman, in r²SCAN+rVV10 without spin, by our plane-wave PAW DFT code. That relaxed the cell's atoms again at its volume, to 0.003 eV/Å, and found its force constants by perturbation theory, at 300 eV and Γ. They were interpolated to 4×4×4 wavevectors. The long-ranged forces of the Born charges are left out in this cell, where the filled and empty levels at that k-point, which may be a defect's, lie within 0.5 eV, and the levels there are smeared by 0.05 eV. A mode's diffusivity sums its couplings to the others by the heat flux, and we gave that sum's delta function a Gaussian's standard deviation of 0.33 meV, which is four spacings of the lower half of the modes. The modes have Bose–Einstein statistics, and the structure is frozen at every temperature. Anharmonicity, the long free paths of sound waves, any electrons' heat and a film's interfaces are left out.", "known_error": "It usually reads low, and it failed its check on changes. For about 35 chalcogenide glasses and films at room temperature, it gave a median of about 0.75 of the measured value, and 0.6 to 1.15 for eight in ten. Most bulk selenides read about 0.7, as did Ge₂Sb₂Te₅, the best-measured film, while one laboratory's films and two Te-rich glasses mostly read high. It followed the changes among bulk Ge–Ga–Se glasses, but among like tellurides it did worse than assuming none. Other temperatures are unchecked, and many such glasses soften or crystallise below 600 K.", "at_300_k_w_per_m_k": 0.134, "along_x_y_and_z_at_300_k_w_per_m_k": [0.124, 0.126, 0.153], "by_temperature_w_per_m_k": {"100 K": 0.126, "150 K": 0.131, "200 K": 0.133, "250 K": 0.134, "300 K": 0.134, "400 K": 0.135, "500 K": 0.135, "600 K": 0.135}}, "run_times": ["r²SCAN+rVV10 relaxation, perturbation theory and Allen–Feldman sums in our DFT code (100 atoms): 1,125 s on 16 vCPUs (AMD EPYC)."]}